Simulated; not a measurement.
{"material": "A free film of tetragonal (P4₂/nmc) HfO2 with (101) faces, 5 layers of cations thick, in a 2×1 cell, at its crystal's own lattice, bare", "series": ["A free film of tetragonal (P4₂/nmc) HfO2 with (101) faces, 5 layers of cations thick, at its crystal's own lattice, bare. What changes is the cell, in which a larger one allows more reconstructions.", "A free film of a compound in the phase tetragonal (P4₂/nmc) with (101) faces, 5 layers of cations thick, in a 2×1 cell, at its crystal's own lattice, bare. What changes is the compound."], "method": "Plane-wave PAW DFT in VASP 6.6.1, with static nuclei and a 600 eV cutoff, on a neutral periodic film of Hf40O80 with 14 Å of vacuum and a dipole correction. It was cut from the crystal's r²SCAN+rVV10 structure (indexed on a cell of 3.565, 3.565 and 5.157 Å at 90.0°, 90.0° and 90.0°), with a face of 14.261 × 7.212 Å at 60.4°. Energies are on a 1×1 k-mesh that is shifted off Γ. Levels are on a 1×2 one with Γ, which can miss a band's edge, and so are HSE06's energies, as differences from r²SCAN+rVV10's. One-shot HSE06 is HSE06's energy and levels on r²SCAN+rVV10's orbitals, without self-consistency. There is no vibrational energy, substrate or electrode. The learned potential PET-MAD, with an electrostatic term of ours, relaxed 412 arrangements of a face on 1 cut between the layers of cations, with the inside held, and then 14 whole films. With its steps, r²SCAN+rVV10 relaxed 1 structure. No larger cell was searched, and no other phase unless the film fell into it. Every atom was free, with no symmetry. The other functionals' values are single points on that structure and on its crystal's. By our own marks, a film keeps its phase if at most a twentieth of its middle layers' bonds break, as few are new, and as vectors they lie within 0.3 Å of the crystal's on average, and keep 40% of the differences between their lengths. A bond that moves by over 1.2 Å counts as broken.", "known_errors": ["r²SCAN+rVV10's bare surface energies, as means over Wulff shapes, against 17 measured on oxides, nearly all by calorimetry on powders: 28% off on average (our mark is 25%), and 7 are too large in size; the changes between them are 79% off (mark 50%), and 37 of 49 go the right way. This missed our marks. The measurements disagree too: monoclinic ZrO2 has 3.45 J/m² by its heat of solution (Radha et al., 2009), and 1.93 by that of adsorbing water (Drazin and Castro, 2015).", "r²SCAN+rVV10's shifts of the outer atoms, against 18 from diffraction on TiO2, Al2O3, MgO and ZnO: 64% off on average (our mark is 40%), and 12 are too large in size; 16 of 18 have the right sign. This missed our marks.", "The crystals' ionisation energies in HSE06, one-shot or self-consistent, against 9 from photoemission on oxides and GaN: 7% off on average (our mark is 10%), and 3 are too large in size; the changes between them are 71% off (mark 50%), and 24 of 27 go the right way. This missed our marks.", "A search with twice the effort, from another seed, found a lower form, by over 0.02 J/m², in 0 of 40 bare films that keep their phase. The largest gain was 0.00 J/m², or 0% of their mean surface energy.", "The records give the forms so found, but a film with no such start may have missed as much.", "In PBEsol, Quantum ESPRESSO's energies for each area differ from VASP's by 1.1% on average, in 82 of our bare films.", "On average over the 348 of our bare HfO2 films that had both, one-shot HSE06 differs from self-consistent HSE06 by 0.3% in the energy for each area, +0.05 eV (+0.6%) in the ionisation energy and +0.13 eV (+2.5%) in the gap.", "Another code, our DFT code, with its own PAW files, puts the polar, antipolar and tetragonal crystals' r²SCAN+rVV10 energies over the monoclinic's within 2.1 meV per cation of VASP's, and within 3.5%."], "doubts": ["Some of these results are doubtful; see the notes after them."], "thickness_at_the_crystal's_density_nm": 1.47, "r²SCAN+rVV10_phase": "Of the 128 bonds that its middle has as cut, it has broken 0, and it has made 0 new. As vectors they lie 0.04 Å from the crystal's, and have 90% of the differences between their lengths. The coordination there is 7.0. So it keeps its phase.", "energies": {"about": "The film's energy over that of its crystal, for the area of its two faces, so it's their mean.", "surface_energy_J_per_m2": {"r²SCAN+rVV10": 1.556, "r²SCAN": 1.315, "PBEsol": 1.241, "LDA": 1.476, "one-shot HSE06": 1.202, "spread_as_percent_of_the_main_value": 23}, "the_compound's_usual_phase": "monoclinic (P2₁/c)", "the_film's_energy_over_that_phase's_crystal_meV_per_cation": {"r²SCAN+rVV10": 562.0, "r²SCAN": 514.5, "PBEsol": 481.0, "LDA": 526.3, "one-shot HSE06": 490.8}, "its_own_crystal's_part_of_that_meV_per_cation": {"r²SCAN+rVV10": 127.8, "r²SCAN": 147.5, "PBEsol": 134.8, "LDA": 114.6, "one-shot HSE06": 155.5}}, "r²SCAN+rVV10_stress": {"about": "The film's stress beyond its crystal's, as the mean of its two faces. It's positive where a face would shrink, and x is along the cell's first axis.", "surface_stress_N_per_m": {"xx": 6.09, "yy": 5.32, "xy": 0.01}}, "levels_eV": {"the_top's_vacuum_over_the_bottom's": {"r²SCAN+rVV10": 0.0, "r²SCAN": 0.0, "PBEsol": 0.0, "LDA": 0.0}, "about_the_edges": "Against the vacuum beside each face. The film's own edges are its last filled and first empty levels, wherever in the film they lie. The crystal's edges are those of the bulk, placed by the mean potential at the middle layers' cations, so they leave out surface states and confinement.", "the_film's_own_edges": {"r²SCAN+rVV10": {"top": {"ionisation_energy": 7.16, "electron_affinity": 2.38}, "bottom": {"ionisation_energy": 7.16, "electron_affinity": 2.39}, "gap": 4.77}, "one-shot HSE06": {"top": {"ionisation_energy": 7.91, "electron_affinity": 1.91}, "bottom": {"ionisation_energy": 7.91, "electron_affinity": 1.91}, "gap": 6.0}}, "the_crystal's_edges": {"r²SCAN+rVV10": {"top": {"ionisation_energy": 7.67, "electron_affinity": 2.49}, "bottom": {"ionisation_energy": 7.68, "electron_affinity": 2.5}, "gap": 5.18}, "one-shot HSE06": {"top": {"ionisation_energy": 8.38, "electron_affinity": 2.03}, "bottom": {"ionisation_energy": 8.39, "electron_affinity": 2.04}, "gap": 6.35}}}, "r²SCAN+rVV10_structure": {"about": "Coordinations are Hoppe's effective ones, with their weighted bond lengths. An anion's charge is Bader's, with its hydrogens'. A face's anions are those down to 1.2 Å under its outer layer of cations.", "space_group_within_0.05_A": "P2_1/m", "its_cut_leaves_two_like_faces": true, "the_crystal": {"coordination": 6.8, "bond_A": 2.143, "bader_charge_e": 2.68, "anions": ["16 O on 4 cations at 2.21 Å, -1.34 e"]}, "layers_of_cations_from_the_top": {"coordination": [6.2, 7.1, 7.0, 7.1, 6.2], "bond_A": [2.155, 2.15, 2.151, 2.15, 2.155], "bader_charge_e": [2.67, 2.68, 2.68, 2.68, 2.66]}, "spacings_between_them_A": [2.876, 2.925, 2.925, 2.877], "their_changes_from_the_crystal's_percent": [-1.9, -0.3, -0.3, -1.9], "each_face's_anions_and_any_foreign_ones_inside": {"top": ["8 O on 3 cations at 2.22 Å, -1.34 e", "8 O on 4 cations at 2.19 Å, -1.33 e"], "bottom": ["8 O on 3 cations at 2.22 Å, -1.34 e", "8 O on 4 cations at 2.19 Å, -1.33 e"]}, "cell_A": [[14.261, 0.0, 0.0], [3.565, 6.269, 0.0], [0.0, 0.0, 27.3]], "fractional_positions": {"O": "0.9727 0.6086 0.7443; 0.4727 0.6086 0.7443; 0.7227 0.6086 0.7443; 0.2227 0.6086 0.7443; 0.2345 0.0624 0.7376; 0.7345 0.0624 0.7376; 0.4845 0.0624 0.7376; 0.9845 0.0624 0.7376; 0.0548 0.2814 0.6895; 0.5548 0.2814 0.6895; 0.3047 0.2814 0.6895; 0.8047 0.2814 0.6895; 0.0687 0.7250 0.6812; 0.5687 0.7250 0.6812; 0.3187 0.7250 0.6812; 0.8187 0.7250 0.6812; 0.8893 0.9429 0.6386; 0.3893 0.9429 0.6386; 0.1392 0.9429 0.6386; 0.6392 0.9429 0.6386; 0.9032 0.3874 0.6301; 0.4032 0.3874 0.6301; 0.1532 0.3875 0.6301; 0.6532 0.3875 0.6301; 0.2228 0.6093 0.5849; 0.7228 0.6093 0.5849; 0.9728 0.6093 0.5849; 0.4728 0.6093 0.5849; 0.7371 0.0516 0.5757; 0.2371 0.0516 0.5757; 0.9871 0.0516 0.5757; 0.4871 0.0516 0.5757; 0.5566 0.2737 0.5319; 0.0566 0.2737 0.5319; 0.8065 0.2738 0.5319; 0.3065 0.2738 0.5319; 0.5719 0.7126 0.5218; 0.0719 0.7126 0.5218; 0.3219 0.7126 0.5218; 0.8219 0.7126 0.5218; 0.3907 0.9375 0.4783; 0.8907 0.9375 0.4783; 0.6407 0.9375 0.4783; 0.1407 0.9375 0.4783; 0.4060 0.3763 0.4682; 0.9060 0.3763 0.4682; 0.6559 0.3764 0.4682; 0.1559 0.3764 0.4682; 0.7255 0.5984 0.4244; 0.2255 0.5984 0.4244; 0.4754 0.5985 0.4244; 0.9754 0.5985 0.4244; 0.2399 0.0407 0.4152; 0.7399 0.0407 0.4152; 0.9899 0.0407 0.4152; 0.4899 0.0407 0.4152; 0.0594 0.2627 0.3700; 0.5594 0.2627 0.3700; 0.3094 0.2626 0.3700; 0.8094 0.2626 0.3700; 0.0733 0.7070 0.3614; 0.5733 0.7071 0.3614; 0.3232 0.7072 0.3614; 0.8232 0.7072 0.3614; 0.8938 0.9251 0.3189; 0.3938 0.9251 0.3189; 0.1437 0.9253 0.3188; 0.6437 0.9253 0.3188; 0.9079 0.3686 0.3105; 0.4079 0.3686 0.3105; 0.1579 0.3685 0.3105; 0.6579 0.3685 0.3105; 0.9781 0.5876 0.2625; 0.4781 0.5876 0.2625; 0.2281 0.5878 0.2625; 0.7281 0.5878 0.2625; 0.9895 0.0414 0.2557; 0.4895 0.0414 0.2557; 0.7398 0.0412 0.2557; 0.2398 0.0412 0.2557", "Hf": "0.8972 0.9112 0.7143; 0.3972 0.9112 0.7143; 0.1472 0.9112 0.7143; 0.6472 0.9112 0.7143; 0.1439 0.4251 0.7107; 0.6439 0.4251 0.7107; 0.3939 0.4251 0.7107; 0.8939 0.4251 0.7107; 0.5641 0.2442 0.6083; 0.0641 0.2442 0.6083; 0.8141 0.2441 0.6083; 0.3141 0.2441 0.6083; 0.8125 0.7502 0.6061; 0.3125 0.7502 0.6061; 0.0625 0.7502 0.6060; 0.5625 0.7502 0.6060; 0.2320 0.5724 0.5005; 0.7320 0.5723 0.5005; 0.4820 0.5723 0.5005; 0.9820 0.5723 0.5005; 0.7306 0.0778 0.4996; 0.2306 0.0778 0.4996; 0.4806 0.0777 0.4996; 0.9806 0.0777 0.4996; 0.4001 0.8999 0.3940; 0.9001 0.8999 0.3940; 0.1501 0.8998 0.3940; 0.6501 0.8998 0.3940; 0.8986 0.4060 0.3918; 0.3986 0.4060 0.3918; 0.1486 0.4059 0.3918; 0.6486 0.4059 0.3918; 0.0687 0.2253 0.2893; 0.5687 0.2253 0.2893; 0.8189 0.2248 0.2893; 0.3189 0.2248 0.2893; 0.0653 0.7389 0.2857; 0.5653 0.7389 0.2857; 0.3153 0.7389 0.2857; 0.8153 0.7389 0.2857"}}, "notes_on_the_results": {"doubts": ["It isn't the lowest form, as in the face's smallest cell a film that we count as having left this phase lies 0.09 J/m² lower in r²SCAN+rVV10."]}, "run_times": ["a crystal's r²SCAN+rVV10 relaxation in VASP, with steps from PET-MAD (12 atoms): 264 s on 8 vCPUs (AMD EPYC).", "a search of the faces with the learned potential PET-MAD, 4 runs (60 to 120 atoms): 212 to 789 s each on 16 vCPUs (AMD EPYC, Intel Xeon).", "a film's r²SCAN+rVV10 relaxation in VASP, with steps from PET-MAD, 3 runs (60 atoms): 738 to 1,629 s each on 16 vCPUs (AMD EPYC, Intel Xeon).", "a film's r²SCAN+rVV10 relaxation in VASP, with steps from PET-MAD (120 atoms): 1,839 s on 32 vCPUs (AMD EPYC).", "relaxations with the learned potential PET-MAD (60 atoms): 65 s on 8 vCPUs (AMD EPYC).", "a film's single points in VASP, in r²SCAN+rVV10, r²SCAN, PBEsol and the LDA, with Bader's charges by critic2 (120 atoms): 1,968 s on 32 vCPUs (AMD EPYC).", "a film's one-shot HSE06 single point in VASP, after one in r²SCAN+rVV10 (120 atoms): 2,127 s on 32 vCPUs (AMD EPYC).", "a crystal's single points in VASP, in r²SCAN+rVV10, r²SCAN, PBEsol and the LDA, with Bader's charges by critic2, 2 runs (12 to 24 atoms): 288 to 366 s each on 8 vCPUs (AMD EPYC).", "a crystal's one-shot HSE06 single point in VASP, after one in r²SCAN+rVV10 (24 atoms): 171 s on 16 vCPUs (Intel Xeon).", "a crystal's one-shot HSE06 single point in VASP, after one in r²SCAN+rVV10, 2 runs (12 atoms): 135 to 157 s each on 8 vCPUs (AMD EPYC).", "a crystal's r²SCAN+rVV10 relaxation in VASP, with steps from PET-MAD (12 atoms): 473 s on 16 vCPUs (AMD EPYC).", "a crystal's single points in VASP, in r²SCAN+rVV10, r²SCAN, PBEsol and the LDA, with Bader's charges by critic2 (12 atoms): 176 s on 16 vCPUs (AMD EPYC)."]}